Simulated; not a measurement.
{"formula": "TlV(SeO4)2", "space_group": "C2/m", "property": "relaxed structure and formation energy", "method": {"name": "r²SCAN", "program": "our DFT code", "known_error": "On oxides and halides in our tests, it missed measured formation enthalpies by 0.07 eV per atom and volumes by 1% on average. Its competing phases and elements may have used any of our builds. Put on one zero, their energies agreed within 0.13 meV per atom in nine of ten, but about one magnetic run in fifty ended in another state."}, "notes": ["A learned potential took the relaxation's first steps, and DFT finished it. No distortion of lower symmetry was looked for, except any that an order of spins or orbitals brings, so the crystal may be unstable against one.", "The values with spin–orbit coupling rest on a further run, with no atom moved and the spins started along c. All the others leave it out. In our tests on six compounds, our DFT code and VASP differed by 0.01 eV per atom on average in the coupling's effect on the formation energy.", "The hull is built from a list of measured and predicted phases of these elements, in the same method. Most of those were relaxed by a learned potential and then loosely by DFT, which in a few left the potential's cell as it was.", "In our tests the cohesive energies of 22 transition metals missed by 0.4 eV per atom on average, and a compound carries its elements' errors in proportion.", "Without spin–orbit coupling, which lowers free atoms of Tl, Pb, Bi and Po, the cohesive energy is too high.", "A label such as O1 counts that element's sites, in the structure's order.", "The formation energy is relative to hcp Tl, bcc V, trigonal Se and O₂ molecules.", "Our list of phases has no other structure of this formula, so none was compared.", "Its gap is called direct or indirect in the zone of the magnetic cell, which is twice as large as the crystal's primitive cell and folds its bands.", "r²SCAN can choose the wrong magnetic order, or give one to a crystal that really has none."], "caution": "Some of these results are doubtful; see the notes after them.", "values": {"formation_energy_eV_per_atom": -1.169, "energy_above_hull_meV_per_atom": 122, "cohesive_energy_eV_per_atom": 4.05, "band_gap_eV": 0.85, "gap_is_direct": false, "least_direct_gap_eV": 0.87, "density_g_per_cm3": 4.79, "volume_Å3_per_atom": 15.65, "magnetic_order": "antiferromagnetic", "kind_of_order_is_decided_in_this_method": true, "net_moment_μB_per_formula_unit": 0.0, "formation_energy_with_spin_orbit_eV_per_atom": -1.15, "band_gap_with_spin_orbit_eV": 0.85, "dimensions_of_bonding": 3, "is_polar": false, "nearest_neighbours_Å": {"Se–O": 1.62, "V–O": 1.99, "Tl–O": 2.94}, "neighbours": {"Tl": "10 O (2 at 2.94, 4 at 3.01 and 4 at 3.26 Å)", "V": "6 O (4 at 1.99 and 2 at 2.01 Å) [VO₆ octahedron]", "Se": "4 O (1 at 1.62, 1 at 1.64 and 2 at 1.67 Å) [SeO₄ tetrahedron, angles 105 to 117°]", "O1": "1 Se at 1.64 Å and 1 V at 2.01 Å (Se–O–V 138°)", "O2": "1 Se at 1.62 Å and 3 Tl (1 at 2.94 and 2 at 3.26 Å)", "O3": "1 Se at 1.67 Å, 1 V at 1.99 Å (Se–O–V 132°) and 1 Tl at 3.01 Å"}, "lowest_mixture_of_other_formulas": [{"formula": "TlV3O6(SeO3)2", "space_group": "P6_3", "share_of_atoms": 0.3, "formation_energy_eV_per_atom": -1.82, "structure_is_from": "the Materials Project"}, {"formula": "Tl2(SeO3)2(SeO4)", "space_group": "P2_1/c", "share_of_atoms": 0.25, "formation_energy_eV_per_atom": -0.768, "structure_is_by_analogy": true}, {"formula": "Tl2(SeO3)3", "space_group": "P2_1/c", "share_of_atoms": 0.233, "formation_energy_eV_per_atom": -0.812, "structure_is_from": "the Materials Project"}, {"formula": "V2O3(SeO3)2", "space_group": "P2_1/c", "share_of_atoms": 0.217, "formation_energy_eV_per_atom": -1.676, "structure_is_from": "the Materials Project"}], "energy_above_that_mixture_meV_per_atom": 122}, "structure": {"cell": {"a": 8.48, "b": 5.409, "c": 8.219, "beta": 94.91}, "sites": [["Tl", "2a", 0, 0, 0], ["V", "2c", 0, 0, 0.5], ["Se", "4i", 0.3736, 0, 0.6918], ["O", "4i", 0.2376, 0, 0.5374], ["O", "4i", 0.3135, 0, 0.8733], ["O", "8j", 0.0088, 0.2546, 0.326]], "relaxed_in": "r²SCAN", "before_relaxation": {"source": "a calculated one from the Alexandria database", "space_group": "C2/m", "cell": {"a": 8.711, "b": 5.493, "c": 8.447, "beta": 94.02}, "sites": [["Tl", "2a", 0, 0, 0], ["V", "2c", 0, 0, 0.5], ["Se", "4i", 0.3691, 0, 0.6916], ["O", "4i", 0.2352, 0, 0.5406], ["O", "4i", 0.3099, 0, 0.8723], ["O", "8j", 0.0147, 0.254, 0.3263]]}}, "notes_on_the_results": {"notes": ["Through its 10 O, Tl shares edges with 6 Tl, 2 V and 4 Se, and corners with 2 Se. Through its 6 O, V shares edges with 2 Tl, and corners with 6 Se. Through its 4 O, Se shares edges with 2 Tl, and corners with 1 Tl and 3 V.", "Without a U, the gap in r²SCAN of a compound with moments on an open d shell can be several times too narrow."]}, "run_times": {"relaxation_and_ground_state": ["The learned potential PET-OMat, first guess at the structure, which DFT may not use (12 atoms): 12 s on 4 vCPUs (AMD EPYC).", "Our DFT code, r²SCAN single point, 5 runs (12 atoms): from 17 s (108 k-points, light settings) to 38 s (120 k-points, spin-polarised, light settings) on 4 vCPUs (Intel Xeon), summing to 2.5 min.", "Our DFT code, r²SCAN single point, 7 runs (spin-polarised): from 6 s (24 atoms, 60 k-points, light settings) to 24 s (12 atoms, 240 k-points) on 16 vCPUs, summing to 87 s.", "Our DFT code, r²SCAN relaxation, 4 runs (spin-polarised): from 11 s (12 atoms, 96 k-points, 10 steps) to 38 s (24 atoms, 120 k-points, 3 steps) on 16 vCPUs, summing to 1.7 min.", "Our DFT code, r²SCAN single point with band energies, 3 runs (24 atoms, spin-polarised): from 17 s (32 k-points, bands at 12 k-points) to 57 s (120 k-points, bands at 128 k-points) on 16 vCPUs (Intel Xeon), summing to 1.9 min.", "Our DFT code, r²SCAN+SOC single point with band energies (24 atoms, 32 k-points, bands at 12 k-points): 70 s on 16 vCPUs (Intel Xeon).", "Together these used 1.9 vCPU-hours."]}}